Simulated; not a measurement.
{"formula": "Sr2CoMoO6", "space_group": "P2_1/c", "property": "electric field gradients and quadrupole couplings", "method": {"name": "r²SCAN+U (U = 2.3 eV on Co and 2.7 eV on Mo)", "program": "dft", "known_error": "In our tests on 74 crystals, none a known magnet or with a U, 83 quadrupole couplings lay typically 10% from the measured ones, but small ones can be far off, and in four salts with nearly degenerate d orbitals Fe's Mössbauer splittings were mostly 1.6 to 3 times too large."}, "notes": ["The gradients are for atoms at rest. Vzz is the tensor's principal value of largest size. A coupling is the size of eQVzz/h, for the isotope's tabulated quadrupole moment Q (Stone, IAEA, INDC(NDS)-0833, 2021). A site's number counts its element's sites in the structure's order.", "The gradients are those of the magnetic state, whose order, uneven filling of the orbitals or slight distortion can give a site a gradient or an asymmetry that the structure's symmetry forbids. Where it makes a site's atoms differ, the largest is given. An NQR line leaves out the hyperfine field of that order, which would split it.", "The remaining notes are on the crystal's structure and ground state.", "In our tests on oxides, the gap in r²SCAN with a U missed measured ones by 0.5 eV on average, and was about as often too wide as too narrow.", "r²SCAN+U can choose the wrong magnetic order, or give one to a crystal that really has none."], "caution": "The crystal's structure or ground state is in some doubt; see the notes after the results.", "values": {"sites": {"Sr": {"Vzz_1e21_V_per_m2": -3.13, "asymmetry": 0.64, "isotope": "87Sr", "quadrupole_coupling_size_MHz": 23.1, "highest_NQR_line_MHz": 3.72}, "Co": {"Vzz_1e21_V_per_m2": 10.2, "asymmetry": 0.06, "Vzz_axis": "at 54° to its shortest bond (to O)", "isotope": "59Co", "quadrupole_coupling_size_MHz": 104, "highest_NQR_line_MHz": 22.3}, "Mo": {"Vzz_1e21_V_per_m2": 0.66, "asymmetry": 0.42, "isotope": "95Mo", "quadrupole_coupling_size_MHz": 0.35, "highest_NQR_line_MHz": 0.102}, "O1": {"Vzz_1e21_V_per_m2": 2.51, "asymmetry": 0.17, "isotope": "17O", "quadrupole_coupling_size_MHz": 1.55, "highest_NQR_line_MHz": 0.463}, "O2": {"Vzz_1e21_V_per_m2": 2.48, "asymmetry": 0.19, "isotope": "17O", "quadrupole_coupling_size_MHz": 1.54, "highest_NQR_line_MHz": 0.458}, "O3": {"Vzz_1e21_V_per_m2": 2.55, "asymmetry": 0.4, "isotope": "17O", "quadrupole_coupling_size_MHz": 1.58, "highest_NQR_line_MHz": 0.459}}}, "structure": {"cell": {"a": 5.606, "b": 5.596, "c": 9.7, "beta": 125.42}, "sites": [["Sr", "4e", 0.247, 0.0193, 0.7499], ["Co", "2a", 0, 0, 0], ["Mo", "2d", 0.5, 0, 0.5], ["O", "4e", 0.2125, 0.2175, 0.4742], ["O", "4e", 0.2574, 0.7367, 0.4725], ["O", "4e", 0.3115, 0.007, 0.2604]], "relaxed_in": "r²SCAN+U (U = 2.3 eV on Co and 2.7 eV on Mo)", "starting_structure": "a calculated one from the Alexandria database"}, "ground_state": {"method": "r²SCAN+U", "program": "dft", "energy_above_hull_meV_per_atom": 0, "magnetic_order": "antiferromagnetic"}, "notes_on_the_results": {"notes": ["Among the atoms of Co, Vzz lies along 2 different directions.", "By Löwdin's projections, Co's d orbitals hold 7.20 electrons, and dxy + dx²−y² − (dxz + dyz)/2 − dz² is +0.38, with z along the axis of Vzz. These counts move charge from anions to cations, so they compare only between sites with like neighbours, and to about 0.03 electron. A positive imbalance makes Vzz more positive, but uneven p orbitals, which aren't counted, often outweigh it.", "The remaining notes are on the crystal's structure and ground state.", "The electrons with a U may settle in several states, and this is the lowest that a search found in this cell."]}, "run_times": {"this_property": ["r²SCAN+U single point with electric field gradients (40 atoms, 80 k-points, spin-polarised): 88 s on 16 vCPUs (AMD EPYC).", "r²SCAN+U single point (40 atoms, 80 k-points, spin-polarised): 1.9 min on 16 vCPUs (AMD EPYC).", "Together these used 53 vCPU-minutes."]}}